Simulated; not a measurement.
{"fragment": "CN", "formula": "CN", "covered_by": "I*, 3 in the cell, or 3.3 a nm²", "face": "CoAl(110)", "about": "Part of a network of reactions for the thermal atomic layer deposition of CoAl on itself. The slab was cut from the crystal at rev-vdW-DF2's lattice (a = 2.839 Å), and is 6.2 Å thick, with its lowest 50% of atoms held and Al and Co outermost. It's the face that NiAl and RhAl have lowest in rev-vdW-DF2, and its surface energy is 5% above that of CoAl's own lowest, (210), at the middle of the film's range of chemical potentials. In rev-vdW-DF2's tests of this slab with Cl, CO and an adatom, a finer k-mesh than the energies' moved an energy of adsorption by up to 0.02 eV (0.8%), a wider cell (where the site was the same) by 0.006 eV (0.3%), and more held layers by 0.04 eV (1.9%), where the percentages are of those energies' mean size. The clean slab has no moment in rev-vdW-DF2, but r²SCAN+rVV10 has a magnetic state that is 41 meV an atom lower, which isn't used.", "method": "Plane-wave PAW DFT in our DFT code. rev-vdW-DF2 made the structures and vibrations, from starts that learned potentials proposed, and r²SCAN+rVV10, optB88-vdW and RPBE are single points on those structures. optB88-vdW is close kin to rev-vdW-DF2, so their agreement shows little. RPBE has no dispersion, so it binds large fragments too weakly, to the slab and to each other. A star marks what is adsorbed. Energies are electronic, with no zero-point energy unless they say so. PET-MAD ran with D3 dispersion. The slab is Al32Co32, with its lowest 32 atoms held, in a cell of 0.91 nm² by 22.5 Å, with a dipole correction. Its k-mesh is 2×2 shifted for structures and 3×3 shifted for energies, which are extrapolated from a Gaussian smearing of 0.2 eV. Each energy had a search for lower electronic states. rev-vdW-DF2's also tested for a magnet, and the other methods have spin only where it found one. In a bond or a structure the slab's atoms are marked (s) and the layer's (l), and z is from the slab's highest atom under the layer alone. Atoms count as bonded within 1.22 times the sum of their covalent radii plus 0.1 Å, and hollows of different stacking aren't told apart. Wavenumbers are with the slab held still, so by the reduced mass the stretch of a bond to one of its atoms is too low, by up to about half where that atom is much the lighter. The layer is held still too, so the stretch of a heavy atom's bond to one of its light atoms can be several times too low. The layer's copies are spectators, and whatever the equation names is added to them. Every structure has that same count, which stay whole on the slab but are arranged anew, and its energy is taken against the layer alone, as its own search arranged it, which needn't be the lowest way. What is added can squeeze the spectators into the rest of a small cell, which can cost more than on a wide face at this coverage. Only a metal atom that is added, bare or in a complex, may bond to spectators, and not if one of its ligands is their like. Any other bond to one counts as another species, and so as another step. Whether such a layer would form, or last at a process's temperature, isn't tested here.", "the_layer_alone_in_rev-vdW-DF2": {"copies_by_their_bonds": {"I to 2 Al and 2 Co": 3}}, "known_errors": ["Against 9 binding energies of H, O and small molecules on Ru, Rh and Ir, derived from measurements, the mean absolute error was 0.33 eV (29% of the mean size) in rev-vdW-DF2, 0.49 (43%) in r²SCAN+rVV10, 0.33 (29%) in optB88-vdW and 0.29 (25%) in RPBE. In rev-vdW-DF2, all of them were too strong. RPBE's error is mostly that of NH₃ and two alkanes, which it binds too weakly or not at all. In rev-vdW-DF2, 7 differences between them of over 0.2 eV (0.61 on average) were 25% off, and 100% had the right sign. So rev-vdW-DF2 missed our pass mark (0.2 eV and 25%, with differences under 50% off and 85% right in sign). Trends between faces are barely tested. No measured case had a halogen, a precursor or a large ligand, or was on Mo or a compound.", "That check is of clean faces. Among spectators only two values were checked, water's binding among O on Ru and CO's barrier to burning among O on Rh (with 0.44 of a layer, against the measured 0.5), and the mean absolute error was 0.18 eV (20% of the mean size) in rev-vdW-DF2, 0.33 (37%) in r²SCAN+rVV10, 0.18 (21%) in optB88-vdW and 0.27 (30%) in RPBE. These are too few for a pass.", "A lower arrangement may exist. A fragment that is no step's reactant has seldom had such a start.", "Of 161 random states and tops on covered faces, a search twice as long from another seed found one lower by over 0.1 eV for 29 (18%), by 1.12 eV at most, and only a higher one for 25. It found one for 1 of the 2 that had none.", "In 14 random cases with no spin in the narrower cells, VASP's r²SCAN+rVV10 gave the saddles' heights over their two ends within 0.008 eV of this program's on average (1.0% of their mean size), and 0.04 eV at worst."], "search": "The learned potential PET-MAD relaxed 72 starts, and then 32 changes to the lowest. Some were set aside, as it bonded to a spectator (3 starts). Another learned potential relaxed the lowest again. DFT relaxed 3 of the proposed structures.", "reaction": "CH4(g) + NH3(g) → CN* + 3.5 H2(g)", "its_energy_eV": {"covered": {"rev-vdW-DF2": 1.46, "r²SCAN+rVV10": 1.5, "optB88-vdW": 1.41, "RPBE": 2.09, "range": "0.68 eV, 42% of their mean size (0.09 eV without RPBE)", "signs": "agree"}, "clean": {"rev-vdW-DF2": 1.63, "r²SCAN+rVV10": 1.74, "optB88-vdW": 1.58, "RPBE": 2.22}}, "rise_from_the_clean_face_eV": {"rev-vdW-DF2": -0.17, "r²SCAN+rVV10": -0.23, "optB88-vdW": -0.17, "RPBE": -0.13, "range": "0.10 eV, 57% of their mean size (0.06 eV without RPBE)", "signs": "agree"}, "in_rev-vdW-DF2": {"bonded": "C to 1 Al and 2 Co; N to 1 Al and 1 Co", "bonded_on_the_clean_face": "C to 1 Al and 2 Co; N to 1 Al and 1 Co", "bonds_to_the_slab_Å": {"C1–Co(s)": [1.8, 2.15], "C1–Al(s)": [2.2], "N2–Al(s)": [2.21], "N2–Co(s)": [2.23]}, "own_bonds_Å": {"C1–N2": 1.23}, "bader_charge_e": -1.09, "bader_charges_e": {"C1": 0.25, "N2": -1.34}, "work_function_eV": {"the_layer_alone": 4.6, "with_it": 4.74}, "wavenumbers_cm-1": "164 188 342 363 502 1705", "to_the_nearest_spectators_Å": ["N2–I(l) 3.77", "C1–I(l) 4.40", "N2–I(l) 5.09"], "structure_Å": "C1 0.00 0.00 1.23; N2 -0.04 -1.12 1.73; Al(s) 1.32 -1.26 -0.01; Co(s) 0.30 1.13 -0.15; Co(s) -1.26 -1.08 -0.14; I(l) 1.24 -4.65 2.09; I(l) 4.31 0.07 2.10; I(l) -3.68 -4.66 2.10"}, "run_times": ["a search for a fragment's layers with the learned potential PET-MAD (74 atoms): 1,195 s on 16 vCPUs (AMD EPYC).", "anneals by molecular dynamics, and relaxations with a learned potential, and not DFT (67 atoms): 94 s on one shared H100.", "relaxations with a learned potential, and not DFT, 2 runs (67 to 69 atoms): 1 s each on one shared H100.", "rev-vdW-DF2 relaxation of a slab in our DFT code, 6 runs (67 to 69 atoms): 42 to 98 s each on 16 vCPUs (AMD EPYC, Intel Xeon).", "rev-vdW-DF2 single point on a slab in our DFT code, with a search for lower electronic states, 4 runs (67 to 69 atoms): 28 to 529 s each on 16 vCPUs (AMD EPYC, Intel Xeon).", "a search for a fragment's poses with the learned potential PET-MAD (66 atoms): 172 s on 16 vCPUs (AMD EPYC).", "a search for a fragment's poses among spectators with the learned potential PET-MAD (69 atoms): 247 s on 16 vCPUs (Intel Xeon).", "r²SCAN+rVV10 single point on a slab in our DFT code, with a search for lower electronic states, 2 runs (67 to 69 atoms): 86 to 112 s each on 16 vCPUs (AMD EPYC).", "optB88-vdW single point on a slab in our DFT code, with a search for lower electronic states, 2 runs (67 to 69 atoms): 41 to 89 s each on 16 vCPUs (AMD EPYC, Intel Xeon).", "RPBE single point on a slab in our DFT code, with a search for lower electronic states, 2 runs (67 to 69 atoms): 23 to 31 s each on 16 vCPUs (AMD EPYC).", "rev-vdW-DF2 force constants of an adsorbate by finite differences in our DFT code (69 atoms): 215 s on 16 vCPUs (Intel Xeon)."]}